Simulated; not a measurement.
{"formula": "SrLaGa4", "space_group": "Immm", "property": "Bader charges", "method": {"name": "r²SCAN, with Bader's analysis of the density", "program": "our DFT code", "known_error": "In our tests on over 100 crystals, our DFT code's and VASP's mean charges of an element differed by 0.01 e in the median, and by about 0.3 e at most, in perchlorates, where our DFT code's match a calculation with all the electrons."}, "notes": ["A Bader charge is not an oxidation state: in a salt it's usually smaller, and in an alloy it also counts how the atoms share the space.", "Our own script averages the atoms' charges, and gives any maximum of the density on a bond between two like atoms of a non-metal or metalloid to those atoms.", "Electrons between the atoms, as in an electride, count as an atom's unless the density has a maximum there."], "values": {"mean_charges_e": {"Sr": 1.37, "La": 1.5, "Ga": -0.72}, "mean_basin_volumes_Å3": {"Sr": 20.2, "La": 24.9, "Ga": 25.7}}, "structure": {"cell": {"a": 4.302, "b": 7.451, "c": 9.238}, "sites": [["Sr", "2a", 0, 0, 0], ["La", "2c", 0.5, 0.5, 0], ["Ga", "8l", 0, 0.3322, 0.2406]], "relaxed_in": "r²SCAN", "starting_structure": "a calculated one from the Alexandria database"}, "ground_state": {"method": "r²SCAN", "program": "our DFT code", "energy_above_hull_meV_per_atom": 13, "magnetic_order": "none"}, "run_times": {"this_property": ["Our DFT code, r²SCAN single point with Bader charges (6 atoms, 576 k-points): 21 s on 4 vCPUs (AMD EPYC)."]}}